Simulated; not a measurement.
{"formula": "K3Pa2NpN6", "space_group": "C2/m", "property": "refractive index and optical absorption", "method": {"name": "r²SCAN by independent particles, moved to HSE06's gap, without excitons, local fields, phonons or spin–orbit coupling", "program": "dft", "known_error": "We have no test on magnets, and in our tests on 54 other crystals with direct gaps over 1.2 eV, it missed the refractive index measured below the gap by 3% on average."}, "notes": ["Spin–orbit coupling, which is left out, splits a partly filled f shell, and may change the gap and this spectrum markedly.", "The onsets share the error of HSE06's gap. We have no test on such magnets, and in our tests on four magnetic dioxides of actinides HSE06 missed the measured gap by 0.3 eV on average.", "The remaining notes are on the crystal's structure and ground state.", "Few compounds of Pa have been made, so a missing competing phase is likelier than usual.", "A partly filled 5f shell has several states in r²SCAN, and a calculation can end in one that is up to 0.1 eV per atom above the lowest, with another gap and another ranking of the magnetic orders.", "The ground state's moments on neptunium are the spins alone, without the orbital moments that spin–orbit coupling brings. The real moments on neptunium, and their order, may be quite different, or they may vanish.", "r²SCAN puts the filled 5f levels of neptunium too high and the empty ones too low, so the real gap may be much wider than r²SCAN's.", "With spin–orbit coupling a gap in r²SCAN is usually too narrow, so it needn't be nearer the real one than the gap without.", "r²SCAN can choose the wrong magnetic order, or give one to a crystal that really has none."], "caution": "Some of these results are doubtful; see the notes after them.", "structure": {"cell": {"a": 6.245, "b": 10.654, "c": 6.729, "beta": 108.8}, "sites": [["K", "2a", 0, 0, 0], ["K", "4g", 0, 0.3356, 0], ["Pa", "4h", 0, 0.1652, 0.5], ["Np", "2d", 0, 0.5, 0.5], ["N", "4i", 0.2142, 0, 0.6643], ["N", "8j", 0.2147, 0.3373, 0.659]], "relaxed_in": "r²SCAN", "starting_structure": "a calculated one from the Alexandria database"}, "values": {"refractive_index_at_long_wavelengths": 2.31, "electronic_permittivity": 5.34, "refractive_index_at_589_nm": 2.41, "refractive_index_at_589_nm_by_polarisation": {"nearly perpendicular to the ab plane": 2.1, "at 4° from a": 2.5, "along b": 2.6}, "birefringence_at_long_wavelengths": 0.429, "birefringence_at_589_nm": 0.496, "abbe_number": 17, "onset_of_direct_absorption_at_1_per_μm_eV": 3.23, "onset_above_band_gap_eV": 0.56, "onset_of_direct_absorption_at_10_per_μm_eV": 3.81, "direct_absorption_at_589_nm_per_μm": 0, "efficiency_of_an_ideal_solar_cell_0.5_μm_thick_by_direct_absorption_percent": 2.9}, "ground_state": {"method": "r²SCAN", "program": "dft", "energy_above_hull_meV_per_atom": 27, "magnetic_order": "antiferromagnetic"}, "notes_on_the_results": {"notes": ["Every transition is moved up by 1.73 eV, which makes the least direct gap 2.79 eV, as in HSE06. The band gap in HSE06 is 2.66 eV, and without phonons nothing is absorbed between the two.", "The transition across r²SCAN's least direct gap is forbidden or nearly so: its Kane energy 2|p|²/m is under 0.01 eV. The first transition at that point whose mean Kane energy is 1 eV or more lies 2.76 eV higher.", "Direct absorption that is under 1 per μm, but can still matter in a thick piece, begins at the least direct gap of 2.79 eV.", "Some polarisation reaches 1 per μm at 2.94 eV, but from 2.98 to 3.21 eV none does, and only at 3.49 eV do they all. The first polarisation lies at 29° from a and the last at 39° from c, 78° apart. In between, the strongest absorption falls back to 0.25 per μm, at 3.18 eV.", "Up to 10 eV, the mean ε₂, smoothed by 0.1 eV, has a peak of 7.1 at 5.7 eV.", "Sunlight (AM1.5G) offers 4.4 mA/cm² above the band gap of 2.66 eV, of which a film 500 nm thick on a mirror, with no reflection at its front, absorbs 1.4 by direct transitions. With only the radiative loss of a perfect absorber with that gap, a film's efficiency would be 2.9%. That is as uncertain as the absorption near the edge.", "The shift exceeds the gap that it corrects, so the strength of the absorption near the edge is uncertain. Where that absorption is strong, the index is uncertain too, even at long wavelengths. In a magnet one shift for all transitions is crude, and those within an ion's own shell, which colour many such crystals, are missing. With Pa and Np, spin–orbit coupling could lower the edge by anything from almost nothing to about 1.2 eV, and no value from this spectrum is corrected for that. If p, d or f levels of Pa and Np form a band edge, spin–orbit coupling mixes them, which can brighten a weak or forbidden transition, though not one that parity forbids, and can shrink the spread between polarisations. r²SCAN misplaces the f levels of Pa and Np, so the transitions from or to them are unreliable.", "A weaker band lies below the main absorption, and the onset at 1 per μm may be either's."]}, "run_times": {"this_property": ["HSE06 single point with band energies, 2 runs (24 atoms, 18 k-points, bands at 7 k-points, spin-polarised): 11 to 18 min each on 16 vCPUs.", "PBEsol+U single point, 2 runs (24 atoms, 8 k-points, spin-polarised): 37 to 80 s each on 4 vCPUs (Intel Xeon).", "PBEsol+U search for the lowest filling of the orbitals (24 atoms, 8 k-points, spin-polarised, light settings): 4.2 min on 4 vCPUs (Intel Xeon).", "r²SCAN single point with independent-particle optics, 2 runs (24 atoms, 90 k-points, spin-polarised): 2.1 min (1 k-point for the optics, 105 empty bands) and 87 min (157 empty bands, k·p interpolation between the k-points) on 16 vCPUs (Intel Xeon).", "Together these used 32 vCPU-hours."]}}